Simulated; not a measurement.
{"formula": "SrRhPt", "space_group": "Imma", "property": "optical response and colour of a metal", "method": {"name": "r²SCAN", "program": "dft", "known_error": "In our tests on 21 metals, its reflectance near 633 nm missed the measured one by 4 percentage points in the median, but by 19 to 28 in copper, TiN and AuAl₂, and in an earlier test by 38 in VN."}, "notes": ["The spectrum is that of independent particles, without local fields or spin–orbit coupling. The free electrons' damping isn't calculated, but taken as 0.1 eV. The transitions between bands are smeared by 0.1 eV, and their lifetimes, which would smooth peaks and dips, are left out.", "A reflectance is a flat surface's at normal incidence, and the colour is that of its mirror reflection in daylight. They and ε are means over polarisations. The film is free-standing and has that mean ε, and the sunlight is AM1.5G. The sphere is far smaller than the wavelength, and a value for a range is a mean over photon energy.", "The lowest plasmon is taken as the first energy at which ε₁ rises through zero with an ε₂ under 2, or under 5 if that zero is sharp. The strongest peak of energy loss can lie far higher. Over 8 eV ε₁ often grazes zero, so the plasmon can be many eV wide, and another zero could have counted. Its energy hasn't been tested against measurement."], "structure": {"cell": {"a": 5.46, "b": 5.47, "c": 7.77}, "sites": [["Sr", "4e", 0, 0.25, 0.6241], ["Rh", "4c", 0.25, 0.25, 0.25], ["Pt", "4a", 0, 0, 0]], "relaxed_in": "r²SCAN", "starting_structure": "a calculated one from the Alexandria database"}, "values": {"unscreened_plasma_energy_of_free_electrons_eV": 4.37, "least_unscreened_plasma_energy_over_polarisations_eV": 4.21, "polarisation_of_plasmon_and_onset": "none, as they are those of the mean ε", "lowest_plasmon_eV": 22.1, "interband_onset_eV": null, "reflectance_percent": {"450 nm": 53, "550 nm": 65, "633 nm": 65, "650 nm": 66}, "permittivity_at_633_nm": {"ε1": -10, "ε2": 19}, "interband_ε2": {"0.5 eV": 38, "0.75 eV": 55, "1 eV": 47, "1.25 eV": 38, "1.5 eV": 35, "2 eV": 18, "3 eV": 9.1, "5 eV": 6.3}, "plasmonic_quality_−ε1/ε2_at_633_nm": 0.54, "colour_CIELAB": {"L*": 84, "a*": -2, "b*": 9, "C*": 10}, "sunlight_absorbed_by_an_opaque_piece_percent": 36, "daylight_through_a_10_nm_film_percent": 27, "width_of_hyperbolic_range_eV": 0.0, "absorption_of_a_small_sphere_in_water_um2_per_um3": {"400 to 700 nm": 22, "700 to 1350 nm": 3.8}, "mean_interband_ε2_from_800_to_2500_nm": 44}, "ground_state": {"method": "r²SCAN", "program": "dft", "energy_above_hull_meV_per_atom": 0, "magnetic_order": "none"}, "notes_on_the_results": {"notes": ["The free electrons' plasma energy is 4.37 eV (4.6 along a, 4.2 along b and 4.3 along c). The mean ε₁ first rises through zero at 0.62 eV, but with an ε₂ of 57 that is too damped to count as a plasmon. The lowest zero that is sharp, or has little loss, is the plasmon at 22.10 eV.", "Up to 8 eV, the mean ε₂ of the transitions between bands has a local peak of 55 at 0.8 eV. It is already over 1 at 0.3 eV, the lowest energy that is looked at, so no onset is given. A clear window, in which it stays under 1 just above the plasmon, is looked for only where the plasmon lies under 5 eV.", "At 633 nm, depending on the polarisation, it reflects 66% along a, 61% along b and 69% along c, a contrast of 8 points.", "The absorption of a small sphere of it in water has no strong, clear peak between 0.5 and 5 eV, but rises to 76 μm² per μm³ by 5 eV. The sphere's plasmon needs ε₁ near −3.5 and a small ε₂.", "From 5.85 eV to 6.89 eV, ε₁ is negative for one polarisation and positive for another, and that is the widest of several such stretches. But to count as hyperbolic it has to be larger in size than ε₂ in both, and no such range is 0.05 eV wide. Within that stretch it comes nearest at 6.13 eV, where ε is 1.3 + 3.7i along a, −1.3 + 3.8i along b and −0.98 + 4.4i along c."]}, "run_times": {"this_property": ["r²SCAN single point with independent-particle optics (6 atoms, 8×8×8 k-mesh, 111 bands, k·p interpolation between the k-points): 1.8 min on 4 vCPUs (AMD EPYC)."]}}